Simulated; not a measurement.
{"formula": "La2Cu15Al2", "space_group": "R-3m", "property": "Bader charges", "method": {"name": "r²SCAN, with Bader's analysis of the density", "program": "our DFT code", "known_error": "In our tests on over 100 crystals, our DFT code's and VASP's mean charges of an element differed by 0.01 e in the median, and by about 0.3 e at most, in perchlorates, where our DFT code's match a calculation with all the electrons."}, "notes": ["Sites are numbered by element in the order of the structure's list, and are given only where an element's atoms differ by 0.05 e or more.", "A Bader charge is not an oxidation state: in a salt it's usually smaller, and in an alloy it also counts how the atoms share the space.", "Our own script averages the atoms' charges, and gives any maximum of the density on a bond between two like atoms of a non-metal or metalloid to those atoms.", "Electrons between the atoms, as in an electride, count as an atom's unless the density has a maximum there."], "values": {"mean_charges_e": {"La": 1.48, "Cu": -0.32, "Al": 0.96}, "charges_of_unlike_sites_e": {"Cu1": -0.41, "Cu2": -0.26, "Cu3": -0.35}, "mean_basin_volumes_Å3": {"La": 20.6, "Cu": 14.0, "Al": 10.8}}, "structure": {"cell": {"a": 8.61, "c": 12.73}, "sites": [["La", "6c", 0, 0, 0.3525], ["Cu", "9d", 0.5, 0, 0.5], ["Cu", "18f", 0.2885, 0, 0], ["Cu", "18h", 0.1629, 0.8371, 0.1796], ["Al", "6c", 0, 0, 0.1021]], "relaxed_in": "r²SCAN", "starting_structure": "a calculated one from the Alexandria database"}, "ground_state": {"method": "r²SCAN", "program": "our DFT code", "energy_above_hull_meV_per_atom": 48, "magnetic_order": "none"}, "run_times": {"this_property": ["Our DFT code, r²SCAN single point with Bader charges (19 atoms, 400 k-points): 31 s on 16 vCPUs (Intel Xeon)."]}}